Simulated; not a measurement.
{"formula": "BN", "space_group": "P6_3/mmc", "property": "Seebeck coefficient against doping and temperature", "of": {"carriers": "holes"}, "method": {"name": "Boltzmann equation at a constant relaxation time, on r²SCAN's bands with spin–orbit coupling and without rVV10", "program": "The DFT code and BoltzTraP2 26.3.1", "known_error": "In our only tests with gaps over 1 eV in r²SCAN, on three oxides and TiCoSb, whose gaps reach 2.2 eV, it fell short of all 14 measured coefficients, typically by a third."}, "notes": ["BoltzTraP2 interpolated the bands from 397 k-points that symmetry leaves distinct, and misses further points near the edges by about 3 meV.", "Each mass is that of one parabolic band with as many holes and the same conductivity or Seebeck coefficient.", "The values without an axis are for grains of all orientations side by side.", "While one sign of carrier conducts, the coefficient depends on how the relaxation time changes with energy, and not on its length. The second set of values has scattering in proportion to the density of states, which in doped crystals missed measurements by more, nearly always falling short, and sometimes had the wrong sign.", "Doping only moves the Fermi level in the static crystal's bands, which is crude at 10²¹ per cm³. Phonon drag and polarons are left out, and whether the crystal can be so doped or so heated isn't calculated.", "The remaining notes are on the crystal's structure and ground state.", "The gap in r²SCAN+rVV10 is typically 20 to 30% too narrow, by our tests."], "caution": "Some of these results are doubtful; see the notes after them.", "structure": {"cell": {"a": 2.501, "c": 6.525}, "sites": [["B", "2c", "1/3", "2/3", 0.25], ["N", "2d", "1/3", "2/3", 0.75]], "relaxed_in": "r²SCAN+rVV10", "starting_structure": "a measured one from the Crystallography Open Database"}, "values": {"net_doping_per_cm3": [1e+18, 1e+19, 1e+20, 1e+21], "seebeck_coefficient_microvolt_per_K": {"300 K": [741, 543, 345, 148], "600 K": [798, 600, 401, 202], "900 K": [832, 634, 435, 236]}, "seebeck_coefficient_with_scattering_by_density_of_states_microvolt_per_K": {"300 K": [740, 542, 347, 161], "600 K": [803, 605, 406, 206], "900 K": [829, 630, 432, 230]}, "seebeck_coefficient_by_axis_microvolt_per_K": {"a": {"300 K": [739, 541, 343, 146], "600 K": [796, 598, 399, 200], "900 K": [830, 632, 433, 234]}, "c": {"300 K": [756, 558, 359, 161], "600 K": [811, 613, 414, 213], "900 K": [844, 645, 447, 247]}}, "conductivity_over_relaxation_time_1e18_per_ohm_m_s": {"300 K": [0.016, 0.16, 1.6, 17], "600 K": [0.017, 0.17, 1.7, 18], "900 K": [0.018, 0.18, 1.9, 19]}, "conductivity_over_relaxation_time_by_axis_1e18_per_ohm_m_s": {"a": {"300 K": [0.021, 0.21, 2.1, 22], "600 K": [0.023, 0.23, 2.3, 23], "900 K": [0.024, 0.24, 2.4, 24]}, "c": {"300 K": [0.006, 0.06, 0.6, 6.5], "600 K": [0.0071, 0.071, 0.72, 7.6], "900 K": [0.008, 0.08, 0.81, 8.4]}}, "fermi_level_below_the_valence_band_top_eV": {"300 K": [-0.16, -0.1, -0.04, 0.04], "600 K": [-0.37, -0.25, -0.13, 0.01], "900 K": [-0.58, -0.4, -0.22, -0.02]}, "conductivity_mass_in_electron_masses": {"300 K": [1.7, 1.7, 1.7, 1.7], "600 K": [1.6, 1.6, 1.6, 1.6], "900 K": [1.5, 1.5, 1.5, 1.5]}, "seebeck_mass_in_electron_masses": {"300 K": [6.8, 6.8, 6.7, 6.0], "600 K": [5.3, 5.3, 5.3, 4.9], "900 K": [4.6, 4.6, 4.6, 4.4]}, "highest_power_factor_over_relaxation_time_1e10_W_per_m_K2_s": {"300 K": 37, "600 K": 73, "900 K": 110}, "doping_at_that_power_factor_per_cm3": {"300 K": 8e+20, "600 K": 1e+21, "900 K": 1e+21}, "seebeck_coefficient_at_that_power_factor_microvolt_per_K": {"300 K": 167, "600 K": 202, "900 K": 236}, "gap_of_these_bands_eV": 4.76}, "ground_state": {"method": "r²SCAN+rVV10", "program": "dft", "energy_above_hull_meV_per_atom": 0, "magnetic_order": "none"}, "notes_on_the_results": {"notes": ["The bands have a gap of 4.76 eV, against a gap of 4.76 eV without spin–orbit coupling.", "Within 0.3 eV of their top, the valence bands have maxima at a point near k = (0.3, 0.3, 0) (6 valleys) and at H (2 valleys, 0.06 eV lower). Here k is in the reciprocal axes of the conventional cell. Valleys with a barrier of under 15 meV between them count as one.", "The highest power factor is sought among the dopings of 10¹⁷ to 10²¹ per cm³ that give the coefficient the carriers' own sign, and leave the Fermi level within 0.5 eV of the gap. At 600 and 900 K it is still rising at one of those limits."]}, "run_times": {"this_property": ["r²SCAN single point, 2 runs (4 atoms): 1 s (324 k-points) and 2 s (1,350 k-points) on 4 vCPUs (AMD EPYC).", "r²SCAN single point with band energies, 3 runs (4 atoms, 324 k-points): from 1 s (bands at 38 k-points) to 2 s (bands at 140 k-points) on 4 vCPUs (AMD EPYC), summing to 4 s.", "r²SCAN+SOC single point with band energies, 3 runs (4 atoms, 324 k-points): from 7 s (bands at 190 k-points) to 9 s (bands at 108 k-points) on 4 vCPUs, summing to 23 s.", "BoltzTraP2, band interpolation and Boltzmann transport (4 atoms, 4 bands, 397 irreducible k-points): 14 s on 4 vCPUs (AMD EPYC).", "BoltzTraP2, band interpolation and search for valleys (4 atoms, 4 bands, 397 irreducible k-points): 11 s on 4 vCPUs (AMD EPYC).", "Together these used 3.7 vCPU-minutes."]}}